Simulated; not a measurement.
{"formula": "Cs2TlMo3F12", "space_group": "C2/m", "property": "Bader charges", "method": {"name": "r²SCAN+U (U = 2.7 eV on Mo), with Bader's analysis of the density", "program": "our DFT code", "known_error": "In our tests on over 100 crystals, our DFT code's and VASP's mean charges of an element differed by 0.01 e in the median, and by about 0.3 e at most, in perchlorates, where our DFT code's match a calculation with all the electrons."}, "notes": ["A Bader charge is not an oxidation state: in a salt it's usually smaller, and in an alloy it also counts how the atoms share the space.", "Our own script averages the atoms' charges, and gives any maximum of the density on a bond between two like atoms of a non-metal or metalloid to those atoms.", "The values leave out spin–orbit coupling.", "The remaining notes are on the crystal's structure and ground state.", "The gap in r²SCAN+U may be too narrow, but a U on Mo or W can also open a gap in a crystal that is really a metal.", "r²SCAN+U can choose the wrong magnetic order, or give one to a crystal that really has none."], "structure": {"cell": {"a": 13.623, "b": 7.776, "c": 8.196, "beta": 126.83}, "sites": [["Cs", "4i", 0.3996, 0, 0.6659], ["Tl", "2a", 0, 0, 0], ["Mo", "2c", 0, 0, 0.5], ["Mo", "4e", 0.25, 0.25, 0], ["F", "4i", 0.1152, 0, 0.419], ["F", "4i", 0.2583, 0, 0.1003], ["F", "8j", 0.0997, 0.2007, 0.7019], ["F", "8j", 0.1283, 0.3029, 0.0583]], "relaxed_in": "r²SCAN+U (U = 2.7 eV on Mo)", "starting_structure": "a calculated one from the Alexandria database"}, "values": {"mean_charges_e": {"Cs": 0.94, "Tl": 0.89, "Mo": 2.18, "F": -0.78}, "mean_basin_volumes_Å3": {"Cs": 39.0, "Tl": 28.9, "Mo": 12.9, "F": 16.1}}, "ground_state": {"method": "r²SCAN+U", "program": "our DFT code", "energy_above_hull_meV_per_atom": 6, "magnetic_order": "ferrimagnetic"}, "notes_on_the_results": {"notes": ["The basins leave out 3% of the cell, where the density is under 0.001 electrons per bohr³.", "The remaining notes are on the crystal's structure and ground state.", "The crystal's relaxation began in space group R-3m with 18 atoms in the primitive cell, and didn't keep that symmetry."]}, "run_times": {"this_property": ["Our DFT code, r²SCAN+U single point with Bader charges (18 atoms, 128 k-points, spin-polarised): 22 s on 16 vCPUs (AMD EPYC)."]}}